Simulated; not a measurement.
{"formula": "Ba2LaTaO6", "space_group": "P2_1/c", "property": "point defect", "of": {"defect": "Ba vacancy"}, "method": {"name": "HSE06 supercell at one k-point, with the atoms held where r²SCAN left them after a search in PBEsol, and corrected for its size", "program": "VASP 6.6.1, with our DFT code for the band gap and the permittivities, and pydefect 0.10.1 for the correction", "known_error": "This sort of defect wasn't checked systematically, but donors' levels deeper than 0.1 eV were 0.3 eV from measured ones on average, and anion vacancies' 0.5 eV; it binds localised holes less deeply than our study in r²SCAN, by up to 2 eV in the widest gaps."}, "notes": ["Charges from +2 to −2 were calculated, in a supercell of 80 atoms whose images lie 12.2 Å apart. There, at one mean-value k-point, away from Γ, VASP relaxed 51 defect structures with PBEsol, and then, with r²SCAN, the best at each charge that the defect held. A relaxation stops, often at its first step in the second functional, once it is predicted to gain under 4 meV more in the first or 8 meV in the second, and that gain is counted. One that runs out of steps may have up to 50 meV left. The size correction (after Kumagai and Oba) uses a static permittivity of 31 to 47 by axis.", "At a charge of 0 or above, the vacancy's holes can bond the anions around it in many ways. So further starting structures brought those anions together, or moved one towards the empty site. The most promising new structures, if any, were also relaxed in r²SCAN, and count where it finds them clearly lower. A still lower one isn't ruled out.", "Only the nearest neighbours are listed, so longer bonds may be left out.", "In such a compound of Ta, HSE06's gap may be too wide as well as too narrow, and the levels' depths err with it.", "The remaining notes are on the crystal's structure and ground state.", "In a wide-gap oxide of Ti, V, Nb, Ta, Mo or W, the gap in r²SCAN is typically 0 to 15% below the measured edge of absorption, by our tests."], "caution": "Some of these results are doubtful; see the notes after them.", "structure": {"cell": {"a": 6.165, "b": 6.097, "c": 10.537, "beta": 125.15}, "sites": [["Ba", "4e", 0.2585, 0.0067, 0.752], ["La", "2a", 0, 0, 0], ["Ta", "2d", 0.5, 0, 0.5], ["O", "4e", 0.2029, 0.0045, 0.2737], ["O", "4e", 0.3053, 0.7222, 0.0387], ["O", "4e", 0.3227, 0.2395, 0.5391]], "relaxed_in": "r²SCAN", "starting_structure": "a calculated one from the Materials Project"}, "values": {"host_band_gap_eV": 5.09, "stable_charges": null, "transition_levels": [{"charges": "+2/0", "above_valence_band_eV": null, "below_conduction_band_eV": null}, {"charges": "0/-2", "above_valence_band_eV": 1.02, "below_conduction_band_eV": 4.08}]}, "ground_state": {"method": "r²SCAN", "program": "our DFT code", "energy_above_hull_meV_per_atom": 0, "magnetic_order": "none"}, "notes_on_the_results": {"notes": ["VASP then ran HSE06 on four of the defect's structures and on the perfect cell, with the atoms held. Those are the states that were stable in r²SCAN or might become so, and the hybrid hasn't tested any other charge. The valence-band top is the perfect cell's highest level, moved by r²SCAN's step from its k-point to the true top, and the gap of 5.1 eV is HSE06's by our DFT code. These values leave out spin–orbit coupling, which narrows the ground state's gap by 0.02 eV.", "As the Fermi level rises through the gap, the defect's charge seems to go from +2 to 0, then −2. (+2/0) isn't settled: at a charge of +1, its electron might trap itself in so polar a crystal, and no distortion that would trap it was calculated. Whatever that state's energy, the charges +2 and 0 cross 0.86 eV above the valence-band top and 4.23 eV below the conduction-band bottom. The charge of 0 may not be stable at all, since the state at a charge of +1 may lie lower. (0/−2) lies 1.02 eV above the valence-band top and 4.08 eV below the conduction-band bottom. It takes more than one electron at once (negative U), and there the charge −1 lies 0.12 eV higher.", "Counting from the valence-band top, the study from r²SCAN's energies, in the same gap, has (+2/−1) unsettled at 0.79 eV; (−1/−2) at 1.11 eV. That study's energy at a charge of −1 isn't plain r²SCAN's, whose self-interaction tends to spread a carrier. The trapped hole's energy is taken from its orbital, as calculated in the same structure without that carrier.", "At a charge of −2, its 8 nearest O (at first 2.70 to 3.21 Å away) move about 0.2 Å outwards. At a charge of 0, its 8 nearest O (at first 2.70 to 3.21 Å away) move by up to 0.3 Å outwards and 0.4 Å inwards, and two O have formed a bond of 1.49 Å. At a charge of +2, one O atom nearby moves 1.0 Å towards the site, and then has 1 O at 1.50 Å, while 3 other O atoms move 0.6 to 1.0 Å, and 4 atoms have between them formed 2 O–O bonds of 1.50 Å.", "At a charge of +2, HSE06 leaves a force of 0.8 eV/Å, net of any in the perfect cell, on an atom, so that state might gain up to some tenths of an eV by relaxing. With self-interaction taken out, the study in r²SCAN traps a hole 1.11 eV from the valence-band top, at a charge of −1. Methods can differ by half an eV or more on such a carrier, even on one structure.", "The study in r²SCAN has these doubts, which the hybrid hasn't tested. With the Fermi level at the valence-band top, La on Ba's site and a distant vacancy of La together cost 3.0 eV less, so there this vacancy may turn into such a pair."]}, "run_times": {"this_property": ["Our DFT code, r²SCAN single point (20 atoms, 36 k-points): 9 s on 4 vCPUs (AMD EPYC).", "Our DFT code, r²SCAN single point (20 atoms, 108 k-points): 12 s on 16 vCPUs (AMD EPYC).", "Our DFT code, HSE06 single point with band energies (20 atoms, 18 k-points, bands at 4 k-points): 1.7 min on 16 vCPUs (AMD EPYC).", "Our DFT code, r²SCAN single point with band energies (20 atoms, 75 k-points, bands at 4 k-points): 13 s on 4 vCPUs (AMD EPYC).", "Our DFT code, r²SCAN DFPT Γ-point phonons, permittivity and Born charges with their ground state (20 atoms, 36 k-points, further k-points of its own for the field's response): 80 s on 16 vCPUs (AMD EPYC).", "pydefect, finite-size charge corrections, 40 runs: 2 to 3 s each on 4 vCPUs, summing to 85 s.", "Its runs, timed or not, include those on the perfect crystal, and the semilocal search for the defect's structures."]}}